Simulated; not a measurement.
{"formula": "FeGa3", "space_group": "P4_2/mnm", "property": "sound speeds, the Debye temperature, and rough estimates of the thermal conductivity", "method": {"name": "Christoffel's equation for sound, starting from the crystal as relaxed in LDA", "program": "dft", "run_in": "LDA", "by_quantity": ["Debye temperature, longitudinal speed of sound, transverse speed of sound: LDA, from the elastic constants"], "in_general": "The elastic constants, from strained cells in the ground state's own method, give the speeds and the Debye temperature. Cahill's model gives the conductivity of a glass, and Slack's formula a rough one for the crystal, with no scattering calculated and the anharmonicity guessed from Poisson's ratio. In our test on 51 measured crystals, with r²SCAN's elastic constants, Slack's was typically off by a factor of 2.6, either way. The ground state's own program gives the stresses. Our own scripts fit the elastic constants to them, and apply the published formulas."}, "structure": {"cell": {"a": 6.11, "c": 6.395}, "sites": [["Fe", "4f", 0.1559, 0.1559, 0], ["Ga", "4c", 0, 0.5, 0], ["Ga", "8j", 0.3442, 0.3442, 0.263]], "relaxed_in": "LDA", "starting_structure": "a measured one from the Crystallography Open Database"}, "values": {"longitudinal_sound_speed_of_a_polycrystal_in_km/s": 5.61, "shear_sound_speed_of_a_polycrystal_in_km/s": 3.25, "Debye_mean_of_the_sound_speeds_in_km/s": 3.58, "highest_sound_speed_in_any_direction_in_km/s": 5.89, "lowest_sound_speed_in_any_direction_in_km/s": 2.67, "acoustic_impedance_of_a_polycrystal_in_MRayl": 41.3, "Debye_temperature_from_the_elastic_constants_in_K": 433, "least_lattice_thermal_conductivity_at_300_K_by_Cahill's_model_in_W/(m_K)": 0.98, "lattice_thermal_conductivity_at_300_K_by_Slack's_formula_in_W/(m_K)": 10.1}, "notes_on_the_results": {"notes": ["Sound, from the elastic constants by the DFT code's LDA: in a polycrystal 5.61 km/s lengthwise and 3.25 in shear, from a bulk modulus of 128 GPa, a shear modulus of 77.7 GPa and a density of 7.37 g/cm³. Its acoustic impedance is 41.3 MRayl.", "The three waves' speeds in km/s are 5.59, 3.57 and 3.54 along a; 4.81, 3.57 and 3.57 along c. Over all directions they range from 2.67 to 5.89.", "Debye temperature: 433 K, from a mean speed of 3.58 km/s, which is over the single crystal's directions and weights the slowest waves most.", "Cahill's model gives 0.98 W/(m K) at 300 K for the conductivity that its lattice would have as a glass, which is roughly the least that it could have.", "Slack's formula gives 10 W/(m K) at 300 K, for 16 atoms in the primitive cell and a Grüneisen parameter of 1.49, which is only guessed from Poisson's ratio, 0.25. No scattering of phonons was calculated."]}, "run_times": {"this_calculation": ["LDA relaxation in a fixed cell for the elastic constants, 4 runs (16 atoms, 11×11×11 k-mesh, 4 steps): 64 s to 3.8 min each on 16 vCPUs, summing to 10 min."]}}